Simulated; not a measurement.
{"formula": "Nb3Fe3N", "space_group": "Fd-3m", "property": "orbital make-up of the electronic states", "method": {"name": "r²SCAN, with Löwdin's projections of the states", "program": "our DFT code", "known_error": "In our tests on 61 crystals, our DFT code and VASP agreed within 0.05 eV on a centre and 1 point on a share nine times in ten, but another choice of orbitals often changes a share by 10 to 60% of itself, and typically moves a centre by 0.1 eV, or by 0.3 for an early metal's d and 0.7 for a metal's p."}, "notes": ["Our DFT code projects the states on free atoms' orbitals, made orthogonal by Löwdin's method, and our own script averages over energy, so counts and shares are approximate.", "A shell's centre is the mean energy of the middle 80% of its filled states, over all its element's atoms, and its marks are the means around their 10% and 90% points. Its count includes its share of the bonds, so a formally empty shell has one too.", "What a shell has below the lowest energy that is counted, as in the 2s bands of N, O and F, is left out, so its count can be short.", "Energies are from the Fermi level, and states are counted down to −12 eV. A shell may have gaps between its marks, so its centre is a mean and needn't be a level. Weight in a distant band can pull a mark far out, and the centre too.", "Densities of states are of both spins, and are converged to about 5%, except beside narrow peaks and in dips. Those at the Fermi level are averaged over about 0.1 eV, so beside a steep edge they take in its tail.", "The rest of the states lies in shells that aren't named, such as most elements' outer s, or in no orbital, as between the atoms. Most metals' empty p shells aren't projected on, so their neighbours' counts and shares take in part of that weight.", "The remaining notes are on the crystal's structure and ground state.", "r²SCAN can give a metal moments that are too large, or that the real one lacks, and can choose the wrong order."], "structure": {"origin_choice": 2, "cell": {"a": 11.442}, "sites": [["Nb", "48f", 0.4348, 0.125, 0.125], ["Fe", "16c", 0, 0, 0], ["Fe", "32e", 0.2048, 0.2048, 0.2048], ["N", "16d", 0.5, 0.5, 0.5]], "relaxed_in": "r²SCAN", "starting_structure": "a calculated one from the Materials Project"}, "values": {"filled_shells": {"Nb 4d": {"electrons_per_atom": 4.1, "centre_eV": -2.66, "lower_mark_eV": -6.1, "upper_mark_eV": -0.6}, "Fe 3d": {"electrons_per_atom": 6.7, "centre_eV": -2.75, "lower_mark_eV": -4.6, "upper_mark_eV": -0.9}, "N 2p": {"electrons_per_atom": 4.0, "centre_eV": -6.09, "lower_mark_eV": -7.3, "upper_mark_eV": -3.9}}, "states_at_the_fermi_level_per_eV_per_atom": 0.43, "mean_states_per_eV_per_atom_in_ranges_from_the_fermi_level": {"−1.5 to 0 eV": 0.89, "−0.3 to 0 eV": 0.49, "0 to 0.3 eV": 0.72, "0 to 1.5 eV": 0.76}, "shares_at_the_fermi_level_percent": {"Nb 4d": 63, "Fe 3d": 19, "N 2p": 2, "the rest": 16}, "states_at_the_fermi_level_per_eV_per_atom_of_its_element": {"Nb 4d": 0.63, "Fe 3d": 0.2, "N 2p": 0.06}}, "ground_state": {"method": "r²SCAN", "program": "our DFT code", "energy_above_hull_meV_per_atom": 0, "magnetic_order": "ferromagnetic"}, "notes_on_the_results": {"notes": ["Within 1.5 eV of the Fermi level the density of states, per eV and atom and averaged over about 0.1 eV, is highest (1.52) at −1.30 eV. Within 1.5 eV of the Fermi level it is lowest (0.43) at −0.05 eV."]}, "run_times": {"this_property": ["Our DFT code, r²SCAN single point with density of states (28 atoms, 6×6×6 k-mesh, 10×10×10 k-mesh for the density of states, spin-polarised): 1.7 min on 16 vCPUs (AMD EPYC)."]}}